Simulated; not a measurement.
{"formula": "CaLaAgTe3", "space_group": "P2_1/m", "property": "point defect", "of": {"defect": "V on Ca's site"}, "method": {"name": "DD-RSH-CAM supercell at one k-point, with the atoms held where r²SCAN+rVV10 left them after a search in PBEsol, and corrected for its size", "program": "Our DFT code for the hybrid's energies, with VASP 6.6.1 for the search and the defect's orbitals, our DFT code for the band gap and the permittivities, and pydefect 0.10.1 for the correction", "known_error": "Only four levels of V to Ni in semiconductors were checked, which were 0.5 eV from measured ones on average and up to 1.2. Those checks against measurement, and any on this hybrid's levels in the notes, took its energies from VASP, and weren't repeated with our DFT code's, which are used here."}, "notes": ["Charges from +3 to −1 were calculated, in a supercell of 48 atoms whose images lie 11.7 Å apart. There, at one mean-value k-point, away from Γ, VASP relaxed 28 defect structures with PBEsol, and then, with r²SCAN+rVV10, the best at each charge that the defect held. A relaxation stops, often at its first step in the second functional, once it is predicted to gain under 4 meV more in the first or 8 meV in the second, and that gain is counted. One that runs out of steps may have up to 50 meV left. The size correction (after Kumagai and Oba) uses a static permittivity of 12.6 to 17.5 by axis.", "Only the nearest neighbours are listed, so longer bonds may be left out.", "The remaining notes are on the crystal's structure and ground state.", "r²SCAN+rVV10 puts Cu's and Ag's filled d levels too high, so such a compound's gap is typically 0.6 to 1.1 eV too narrow, and can close.", "With spin–orbit coupling a gap in r²SCAN+rVV10 is usually too narrow, so it needn't be nearer the real one than the gap without."], "caution": "Some of these results are doubtful; see the notes after them.", "structure": {"cell": {"a": 8.944, "b": 4.37, "c": 9.805, "beta": 102.97}, "sites": [["Ag", "2e", 0.0803, 0.25, 0.0794], ["Ca", "2e", 0.6685, 0.25, 0.6651], ["La", "2e", 0.1865, 0.25, 0.7419], ["Te", "2e", 0.0867, 0.25, 0.3697], ["Te", "2e", 0.5815, 0.25, 0.3374], ["Te", "2e", 0.7459, 0.25, 0.9963]], "relaxed_in": "r²SCAN+rVV10", "starting_structure": "a calculated one from the Alexandria database"}, "values": {"host_band_gap_eV": 1.38, "stable_charges": [0], "transition_levels": []}, "ground_state": {"method": "r²SCAN+rVV10", "program": "our DFT code", "energy_above_hull_meV_per_atom": 21, "magnetic_order": "none"}, "notes_on_the_results": {"notes": ["VASP then ran DD-RSH-CAM on five of the defect's structures and on the perfect cell, with the atoms held. Those are the states that were stable in r²SCAN or might become so, with any other spin that lay lowest in PBEsol but that neither of the two could hold, and the hybrid hasn't tested any other charge. The valence-band top is the perfect cell's highest level, moved by r²SCAN's step from its k-point to the true top, and the gap of 1.4 eV is DD-RSH-CAM's by our DFT code. These values leave out spin–orbit coupling, which narrows the ground state's gap by 0.20 eV. DD-RSH-CAM's share of exact exchange falls from 100% at short range to 12% at long range, which is the inverse of the crystal's electronic permittivity, and is half way between at 0.4 Å. Our DFT code then ran each of VASP's DD-RSH-CAM supercells again, with its own PAW files, starting from VASP's spins, and sought no other spin. The hybrid's energies and forces, the potentials for its size corrections and the perfect cell's levels are all our DFT code's. VASP's runs give only the shapes and heights of the defect's orbitals, which decide whether a state counts, and the atoms' shares of the spin.", "The defect is neutral at every Fermi level, with no level found in the gap. No positive state was found to be stable in the gap (though the crossing (+1/0) lies only 0.21 eV inside the valence band). No negative state was found to be stable in the gap.", "Counting from the valence-band top, the study from r²SCAN+rVV10's energies, in HSE06's gap of 1.3 eV, has (+1/0) at 0.17 eV. That puts (+1/0) 1.08 eV below HSE06's conduction-band bottom.", "At a charge of 0, with three unpaired electrons and 97% of the atoms' spin on one V, it has 6 Te at 2.90 to 3.06 Å and 2 Ag at 3.71 Å, where Ca had 6 Te at 3.12 to 3.17 Å and 2 Ag at 3.68 Å.", "In DD-RSH-CAM some of the charge is in a band at a charge of +3, +2 and −1, so those are left out.", "Where V has a partly filled d or f shell, its levels are less sure, since its structures and spins come from semilocal functionals, and a hybrid too can misplace such a shell. Much of the conduction-band bottom lies on La, whose 4f levels r²SCAN+rVV10 misplaces, so the defect's levels are less sure than usual."]}, "run_times": {"this_property": ["Our DFT code, r²SCAN DFPT permittivity and Born charges with their ground state (12 atoms, 72 k-points, further k-points of its own for the field's response): 1.7 min on 16 vCPUs (AMD EPYC).", "Our DFT code, RPA@r²SCAN dielectric matrix at one q-point with its ground state (12 atoms, 2 k-points, 1,558 empty bands, 150 eV screening cutoff): 26 s on 16 vCPUs (AMD EPYC).", "Our DFT code, DD-RSH-CAM single point, 2 runs (12 atoms, 48 k-points): 2.2 to 3.5 min each on 32 vCPUs (Intel Xeon).", "Our DFT code, DD-RSH-CAM's screened stand-in single point with band energies (12 atoms, 48 k-points, bands at 4 k-points): 3.6 min on 32 vCPUs (Intel Xeon).", "Our DFT code, r²SCAN single point, 2 runs (12 atoms): 14 s (24 k-points) and 23 s (100 k-points) on 4 vCPUs (AMD EPYC).", "Our DFT code, r²SCAN single point with band energies, 2 runs (12 atoms, 72 k-points): 11 s (bands at 33 k-points) and 19 s (bands at 124 k-points) on 16 vCPUs (AMD EPYC).", "Our DFT code, r²SCAN single point with band energies, 2 runs (12 atoms): 15 s (48 k-points, bands at 4 k-points) and 20 s (72 k-points, bands at 22 k-points) on 4 vCPUs.", "Our DFT code, HSE06 single point with band energies (12 atoms, 48 k-points, bands at 3 k-points): 2.3 min on 32 vCPUs (Intel Xeon).", "Our DFT code, HSE06 single point (12 atoms, 48 k-points): 97 s on 32 vCPUs (Intel Xeon).", "Our DFT code, r²SCAN DFPT Γ-point phonons, permittivity and Born charges with their ground state (12 atoms, 72 k-points, further k-points of its own for the field's response): 1.9 min on 16 vCPUs (AMD EPYC).", "pydefect, finite-size charge corrections, 38 runs: 2 to 3 s each on 4 vCPUs, summing to 87 s.", "Our DFT code, DD-RSH-CAM single point of a supercell, 6 runs (48 atoms, 1 k-point): from 9.7 min to 37 min (both of those: spin-polarised) on 4 vCPUs (Intel Xeon), summing to 1.9 h.", "Its runs, timed or not, include those on the perfect crystal, and the semilocal search for the defect's structures."]}}